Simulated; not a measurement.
{"formula": "RbNiNpSe3", "space_group": "P2_1/m", "property": "electric field gradients and quadrupole couplings", "method": {"name": "r²SCAN+rVV10", "program": "our DFT code", "known_error": "In our tests on 74 crystals, none a known magnet or with a U, 83 quadrupole couplings lay typically 10% from the measured ones, but small ones can be far off, and in four salts with nearly degenerate d orbitals Fe's Mössbauer splittings were mostly 1.6 to 3 times too large."}, "notes": ["The gradients are for atoms at rest. Vzz is the tensor's principal value of largest size. A coupling is the size of eQVzz/h, for the isotope's tabulated quadrupole moment Q (Stone, IAEA, INDC(NDS)-0833, 2021). A site's number counts its element's sites in the structure's order.", "Spin–orbit coupling is left out, which can move the gradients at and beside Np. In our tests it moved some heavy elements' by next to nothing, and Bi's in Bi₂Se₃ by over half.", "The gradient at Ni is less sure than the known error says. In our repeats of gradients over 0.3 × 10²¹ V/m² that passed our other checks, our DFT code's and VASP's sizes differed by over a quarter at 17 of 48 sites of Ni and 12 of 44 of Ir, against 4% of all others.", "The gradients are those of the magnetic state, whose order, uneven filling of the orbitals or slight distortion can give a site a gradient or an asymmetry that the structure's symmetry forbids. Where it makes a site's atoms differ, the largest is given. An NQR line leaves out the hyperfine field of that order, which would split it.", "The remaining notes are on the crystal's structure and ground state.", "A partly filled 5f shell has several states in r²SCAN, and a calculation can end in one that is up to 0.1 eV per atom above the lowest, with another gap and another ranking of the magnetic orders.", "The ground state's moments on neptunium are the spins alone, without the orbital moments that spin–orbit coupling brings. The real moments on neptunium, and their order, may be quite different, or they may vanish.", "r²SCAN puts the filled 5f levels of neptunium too high and the empty ones too low, which can close a gap.", "Without a U, r²SCAN+rVV10 can turn an insulating sulfide or selenide with moments into a metal, as r²SCAN did GaV₄S₈ in our tests, though most such metals had no gap in HSE06 either.", "r²SCAN+rVV10 can give a metal moments that are too large, or that the real one lacks, and can choose the wrong order."], "caution": "Some of these results are doubtful; see the notes after them.", "structure": {"cell": {"a": 9.378, "b": 4.092, "c": 9.511, "beta": 108.59}, "sites": [["Rb", "2e", 0.1982, 0.25, 0.2371], ["Ni", "2e", 0.0785, 0.25, 0.5883], ["Np", "2e", 0.6751, 0.25, 0.1578], ["Se", "2e", 0.1171, 0.25, 0.8519], ["Se", "2e", 0.5401, 0.25, 0.8364], ["Se", "2e", 0.8135, 0.25, 0.471]], "relaxed_in": "r²SCAN+rVV10", "starting_structure": "a calculated one from the Alexandria database"}, "values": {"sites": {"Rb": {"Vzz_1e21_V_per_m2": -2.6, "asymmetry": 0.33, "Vzz_axis": "at 37° to its shortest bond (to Se)", "isotope": "87Rb", "quadrupole_coupling_size_MHz": 8.38, "highest_NQR_line_MHz": 4.26}, "Ni": {"Vzz_1e21_V_per_m2": 3.91, "asymmetry": 0.84, "isotope": "61Ni", "quadrupole_coupling_size_MHz": 15.3, "highest_NQR_line_MHz": 8.52}, "Np": {"Vzz_1e21_V_per_m2": null}, "Se1": {"Vzz_1e21_V_per_m2": 12.7, "asymmetry": 0.07}, "Se2": {"Vzz_1e21_V_per_m2": -0.9, "asymmetry": 0.67}, "Se3": {"Vzz_1e21_V_per_m2": -8.98, "asymmetry": 0.22}}}, "ground_state": {"method": "r²SCAN+rVV10", "program": "our DFT code", "energy_above_hull_meV_per_atom": 30, "magnetic_order": "antiferromagnetic", "kind_of_order_is_decided_in_this_method": false}, "notes_on_the_results": {"notes": ["In 10²¹ V/m², Vzz comes out as +8.08 (asymmetry 0.10) at Np. That isn't given as a value, since the f shell may be partly filled, and this calculation can't be relied on for which of its orbitals are filled.", "At Ni, Se1, Se2 and Se3, a coarser mesh of k-points may change the gradient by up to a quarter, or by 0.04 × 10²¹ V/m² where it is small.", "Where the asymmetry is near 1, Vzz's sign and axis say little.", "The remaining notes are on the crystal's structure and ground state.", "The magnetic order is undecided, since the lowest states are too close to rank with confidence."]}, "run_times": {"this_property": ["Our DFT code, r²SCAN+rVV10 single point with electric field gradients, 2 runs (24 atoms, spin-polarised): 8.2 min (264 k-points) and 14 min (144 k-points) on 32 vCPUs (Intel Xeon)."]}}